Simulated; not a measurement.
{"formula": "GaTe", "space_group": "C2/m", "property": "vacancy", "of": {"defect": "Te vacancy", "site": ["Te", "4i", 0.3395, 0, 0.3249], "charge": 0}, "method": {"name": "r²SCAN+rVV10 supercell, relaxed in a fixed cell", "program": "dft", "known_error": "In 25 pure metals the vacancy's energy was 0.3 eV from the measured one on average and up to 1.1 eV off, and five vacancies other than O's in compounds with a gap were 0.2 to 1.1 eV too low; no alloy or metallic compound was checked, and of magnetic compounds only two oxides, whose O vacancies were 0.3 and 0.9 eV too high."}, "notes": ["It is in a supercell of 60 atoms that repeats every 10.5 Å.", "In the compound the chemical potential of Te is at most its element's, and wherever it is lower, the vacancy costs less by as much.", "Only the neutral defect was calculated, though in a crystal with a gap a charged one may cost less.", "An element's sites are numbered in the order in which the structure lists them.", "The values leave out spin–orbit coupling.", "The remaining notes are on the crystal's structure and ground state.", "The gap in r²SCAN+rVV10 is typically 20 to 30% too narrow, by our tests."], "structure": {"cell": {"a": 17.595, "b": 4.084, "c": 10.543, "beta": 105.3}, "sites": [["Ga", "4i", 0.0629, 0, 0.0824], ["Ga", "4i", 0.2604, 0, 0.6986], ["Ga", "4i", 0.3623, 0, 0.583], ["Te", "4i", 0.0409, 0, 0.3253], ["Te", "4i", 0.3395, 0, 0.3249], ["Te", "4i", 0.345, 0, 0.9482]], "relaxed_in": "r²SCAN+rVV10", "starting_structure": "a measured one from the Crystallography Open Database"}, "values": {"formation_energy_with_its_atom_put_in_its_element_eV": 2.59, "the_same_with_no_atom_moved_eV": 3.27, "element_as": "trigonal Te (space group P3_121)", "change_of_net_moment_muB": 0.0}, "ground_state": {"method": "r²SCAN+rVV10", "program": "dft", "energy_above_hull_meV_per_atom": 0, "magnetic_order": "none"}, "notes_on_the_results": {"notes": ["Of the sites that DFT relaxed, the cheapest is Te2.", "Relaxing moves the nearest atoms: 3 Ga by 0.12 to 0.43 Å inwards. The distances that shorten by 0.4 Å or more, to under 3.6 Å, are 2 Ga–Ga from 3.78 to 2.86 Å.", "The crystal's gap in r²SCAN+rVV10 is 1.31 eV, and the vacancy leaves 2.0 empty states in it, about 0.6 eV above the valence band. Its filled levels lie in the valence band or near it, so any electrons that it frees lie that low, which doesn't rule out a deep donor.", "A learned potential (PET-OMat) gave DFT its first guesses, and found no other low minimum by pushing the atoms around this vacancy. From the undistorted crystal, DFT reached the same energy. Also relaxed: Te3, 0.05 eV higher (its largest move is Ga's 0.48 Å and its shortest new contact is Ga–Ga at 3.18 Å); Te1, 0.22 eV higher (its largest move is Ga's 0.63 Å and its shortest new contact is Ga–Ga at 3.26 Å)."]}, "run_times": {"this_property": ["The learned potential PET-OMat, relaxations of a supercell with a vacancy (59 atoms, 3 defect positions): 37 s on 16 vCPUs (Intel Xeon).", "r²SCAN+rVV10 relaxation in a fixed cell, 7 runs (5 k-points): from 45 s (59 atoms, 5 steps) to 80 s (59 atoms, 8 steps) on 16 vCPUs (AMD EPYC), summing to 7.3 min.", "r²SCAN+rVV10 single point, 17 runs (59 atoms): from 26 s (5 k-points) to 68 s (5 k-points, spin-polarised) on 16 vCPUs (AMD EPYC), summing to 15 min.", "r²SCAN+rVV10 single point (12 atoms, 60 k-points): 8 s on 4 vCPUs (Intel Xeon 6975P-C).", "Together these used 6.1 vCPU-hours.", "Its runs, timed or not, include those on the perfect crystal, but not any shared ones behind its element's energy."]}}